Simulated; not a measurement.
{"title": "PH₃(g) → PH₂* + H*, at the two atoms of one dimer (bare Si and bare Si) on otherwise Br-covered Si(001)-2×1", "sort": "dissociative adsorption", "process": "epitaxy on Si from the vapour, or its doping, pretreatment or contamination", "equation": "PH₃(g) → PH₂* + H*", "surface": "Br-covered Si(001)-2×1: rows of dimers, eight to a cell. Each dangling bond bears Br, except at the reacting site. The site is the two atoms of one dimer (Si and Si), which are bare. What it costs to uncover a site isn't counted. In the equation, * marks a group on the surface.", "molecules": ["phosphine"], "series": [{"series": "dissociative adsorption, as the cover of the other sites changes (reaction: PH₃(g) → PH₂* + H*; crystal: Si; face: (001)-2×1; at the two atoms of one dimer (bare Si and bare Si))", "what_changes": "the cover of the other sites", "here": "Br"}, {"series": "dissociative adsorption, as the reaction changes (crystal: Si; face: (001)-2×1; cover of the other sites: Br; at the two atoms of one dimer (bare Si and bare Si))", "what_changes": "the reaction", "here": "PH₃(g) → PH₂* + H*"}], "method": {"slab": "The slab has 7 atomic layers, and was built at the bulk's r²SCAN+rVV10 lattice constants. Its lowest two layers are held, as is the underside's ending of H. The top's reconstruction and cover were chosen, and weren't tested against others. For this record DFT relaxed all but the 64 held atoms of the slab's 158 (Si₁₁₂H₃₂Br₁₄), in a periodic cell of 15.37 by 15.37 Å at 90° (2.36 nm²) that is 25 Å high.", "dft": "Plane-wave PAW DFT in our DFT code, with a cutoff of 510 eV (around which the plane waves fade out), the single k-point (0.25, 0.25), Gaussian smearing of 0.02 eV and a dipole correction. Each gas is one molecule in a box, at the same cutoff. Structures were converged on r²SCAN+rVV10's own forces, to 0.03 eV/Å unless a doubt says otherwise, by our optimiser, in which a learned potential only chooses the next point. Each energy is then a single point with a search for lower electronic states, magnetic ones included. The values in HSE06-D3(BJ), rev-vdW-DF2 and RPBE are such single points on r²SCAN+rVV10's structures, and not those methods' own minima or saddles. RPBE has no dispersion term, so can put a state that dispersion binds, as it does a large adsorbed molecule, far too high.", "search": "Paths were searched with the potential PET-MAD (PET-MAD-S 1.6, learned from r²SCAN without spin), with D3(BJ) added. From 2 choices of reacting atoms it relaxed 101 poses with the bonds half made, tried to climb from 7 of them to saddles, and drove the bonds from 10 other starts, and found 16 paths, repeats included. 3 of the lowest paths were then tried in DFT. The record gives one that runs downhill from the gas if there is one, and otherwise the lowest, preferring those without side reactions. Each saddle has a negative curvature in DFT, and was followed down on both sides. A lower path, or another reaction altogether, may exist. Any barrier between the gas and the path's start wasn't searched for in DFT.", "clusters": "A value “on a cluster” is the slab's in HSE06-D3(BJ), plus the named method's less HSE06-D3(BJ)'s on H15PSi9, which is cut from each structure around the reacting atoms, with H on its 12 cut bonds. A gas is its own cluster. Those runs are our DFT code's, all-electron and scalar-relativistic, with the functionals in x2c-TZVPPall with added diffuse functions, and with no counterpoise correction. CCSD(T) is on restricted Hartree–Fock orbitals, with a frozen core and frozen natural orbitals, in x2c-TZVPPall, and MP2 adds the step to x2c-QZVPPall with diffuse functions, without extrapolating. Whatever the cluster leaves out, such as most of a molecule's binding by dispersion, stays the hybrid's. As a test of the cut, the change from r²SCAN+rVV10 to HSE06-D3(BJ) in the barrier differs by 0.03 eV between cluster and slab, or 5% of that value.", "zero_point_terms": "They are harmonic, from the vibrations of 10 atoms at and around the reacting bonds, with all the others held. Each is for r²SCAN+rVV10's own states, and needn't suit a method whose value is between others.", "warnings": "The optimiser's points go through the program's interface for dynamics, which can warn of a trajectory's energy whenever the search jumps to an unrelated structure. A real change of electronic state at a given structure shows against its single point, and is then listed as a doubt."}, "known_errors": ["This sort of step missed our check against measurements. Against 3 measured activation energies of hydrides' and HCl's sticking on Si(001) and Ge(001), with zero-point terms added and the lowest of our mechanisms for each, r²SCAN+rVV10 was off by 0.33 eV on average (98% of their mean size), and too low in each. On the same structures the error was 0.26 eV (77%) in HSE06-D3(BJ), 0.21 eV (62%) in rev-vdW-DF2, 0.19 eV (57%) in RPBE. An apparent activation energy of sticking is only a rough measure of the saddle's energy from the gas.", "In 94 random steps of this kind, a second search with two to four times the tries found a path more than 0.1 eV lower, or one with no barrier, in 6, where barriers averaged 1.0 eV. Six slower ones hadn't ended, and neither search can find a mechanism that wasn't among its routes.", "On our structures, mostly of non-metals, VASP's single points repeated 133 of r²SCAN+rVV10's barriers to 0.008 eV on average (1% of their mean size), and 159 reaction energies to 0.012 eV (1%). A finer k-mesh moved such values by under 0.01 eV on average (under 1%), and by 0.17 eV at most.", "Energies are electronic ones, extrapolated to no smearing, with no zero-point, thermal or entropy terms and no spin–orbit coupling. They hold for this slab and coverage, and the slab's size wasn't varied for this case."], "reacting_bonds": {"site_and_mechanism": "PH₂ goes to a surface Si atom and H to the other", "bonds_to_form": ["P159–Si11", "H160–Si12"], "bonds_to_break": ["P159–H160"]}, "outcome": "One saddle was found on the path.", "values": [{"quantity": "barrier", "definition": "The energy of the saddle less that of the path's start.", "eV": {"r²SCAN+rVV10": 0.65, "CCSD(T) on a cluster": 0.88, "HSE06-D3(BJ)": 0.74, "rev-vdW-DF2": 0.65, "RPBE": 0.63, "ωB97M-V on a cluster": 0.98}, "agreement": "The slab's 3 methods with dispersion span 0.09 eV, or 14% of r²SCAN+rVV10's value.", "zero_point_term_to_add_eV": {"r²SCAN+rVV10": -0.1}}, {"quantity": "saddle's energy from the gas", "definition": "The energy of the saddle less that of the reactants apart. It's negative where the saddle lies below the gas's level.", "eV": {"r²SCAN+rVV10": -0.81, "CCSD(T) on a cluster": -0.58, "HSE06-D3(BJ)": -0.9, "rev-vdW-DF2": -0.68, "RPBE": -0.11, "ωB97M-V on a cluster": -0.51}, "agreement": "The slab's 3 methods with dispersion agree on the sign, and span 0.22 eV, or 27% of r²SCAN+rVV10's value. RPBE, without dispersion, has the same sign as r²SCAN+rVV10.", "zero_point_term_to_add_eV": {"r²SCAN+rVV10": 0.01}}, {"quantity": "reverse barrier", "definition": "The energy of the saddle less that of the path's end.", "eV": {"r²SCAN+rVV10": 1.68, "CCSD(T) on a cluster": 1.91, "HSE06-D3(BJ)": 1.67, "rev-vdW-DF2": 1.57, "RPBE": 1.58, "ωB97M-V on a cluster": 2.03}, "agreement": "The slab's 3 methods with dispersion span 0.11 eV, or 7% of r²SCAN+rVV10's value.", "zero_point_term_to_add_eV": {"r²SCAN+rVV10": -0.06}}, {"quantity": "adsorption energy", "definition": "The energy of the path's start less that of the reactants apart. It's negative where the gas binds. In that state Si11–P159 formed already, though none of the step's bonds has parted. Only places near the reacting sites were searched.", "eV": {"r²SCAN+rVV10": -1.47, "CCSD(T) on a cluster": -1.46, "HSE06-D3(BJ)": -1.64, "rev-vdW-DF2": -1.33, "RPBE": -0.74, "ωB97M-V on a cluster": -1.49}, "agreement": "The slab's 3 methods with dispersion agree on the sign, and span 0.31 eV, or 21% of r²SCAN+rVV10's value. RPBE, without dispersion, has the same sign as r²SCAN+rVV10.", "zero_point_term_to_add_eV": {"r²SCAN+rVV10": 0.11}}, {"quantity": "reaction energy", "definition": "The energy of the path's end less that of the reactants apart. It's negative where the step releases energy. The product is the minimum in which this path ends, and may not be the lowest.", "eV": {"r²SCAN+rVV10": -2.49, "CCSD(T) on a cluster": -2.49, "HSE06-D3(BJ)": -2.57, "rev-vdW-DF2": -2.25, "RPBE": -1.7, "ωB97M-V on a cluster": -2.54}, "agreement": "The slab's 3 methods with dispersion agree on the sign, and span 0.32 eV, or 13% of r²SCAN+rVV10's value. RPBE, without dispersion, has the same sign as r²SCAN+rVV10.", "zero_point_term_to_add_eV": {"r²SCAN+rVV10": 0.06}}], "rate_constants": {"about": "log₁₀ of rates in s⁻¹ over one saddle at one site, by harmonic transition-state theory. Each takes its method's energies, and r²SCAN+rVV10's quantum vibrations of the atoms that the zero-point terms cover, with those under 50 cm⁻¹ raised to that. The spread is that of the methods with dispersion. It isn't the whole error, since tunnelling, other paths, anharmonic motion and the other atoms' entropy are left out. None is given where a barrier is too low for the theory, or from a molecule that the method binds by under 3kT. They haven't been checked against measurements, and aren't rates of growth or etching.", "tables": [{"of": "From the gas over the saddle. It's for a free site and an ideal gas at 1 Torr, and holds while adsorbed molecules mostly desorb again. None is given where they would mostly fill the site.", "rates": [{"celsius": 600, "log10_per_second": {"r²SCAN+rVV10": null, "CCSD(T) on a cluster": null, "HSE06-D3(BJ)": null, "rev-vdW-DF2": null, "RPBE": 2.4, "ωB97M-V on a cluster": 4.7}}, {"celsius": 800, "log10_per_second": {"r²SCAN+rVV10": null, "CCSD(T) on a cluster": 4.6, "HSE06-D3(BJ)": null, "rev-vdW-DF2": null, "RPBE": 2.4, "ωB97M-V on a cluster": 4.3}}, {"celsius": 1000, "log10_per_second": {"r²SCAN+rVV10": null, "CCSD(T) on a cluster": 4.3, "HSE06-D3(BJ)": null, "rev-vdW-DF2": 4.7, "RPBE": 2.4, "ωB97M-V on a cluster": 4.0}}]}, {"of": "From the path's start over the saddle. The molecule can desorb instead, so this doesn't rank gases by how readily they react.", "rates": [{"celsius": 400, "log10_per_second": {"r²SCAN+rVV10": 8.3, "CCSD(T) on a cluster": 6.6, "HSE06-D3(BJ)": 7.7, "rev-vdW-DF2": 8.4, "RPBE": 8.5, "ωB97M-V on a cluster": 5.9}, "spread_in_decades": 2.5}, {"celsius": 600, "log10_per_second": {"r²SCAN+rVV10": 9.3, "CCSD(T) on a cluster": 8.0, "HSE06-D3(BJ)": 8.8, "rev-vdW-DF2": 9.4, "RPBE": 9.5, "ωB97M-V on a cluster": 7.4}, "spread_in_decades": 2.0}, {"celsius": 800, "log10_per_second": {"r²SCAN+rVV10": 9.9, "CCSD(T) on a cluster": 8.9, "HSE06-D3(BJ)": 9.5, "rev-vdW-DF2": 10.0, "RPBE": 10.1, "ωB97M-V on a cluster": 8.4}, "spread_in_decades": 1.6}, {"celsius": 1000, "log10_per_second": {"r²SCAN+rVV10": 10.4, "CCSD(T) on a cluster": 9.5, "HSE06-D3(BJ)": 10.0, "rev-vdW-DF2": 10.4, "RPBE": 10.5, "ωB97M-V on a cluster": 9.1}, "spread_in_decades": 1.3}]}, {"of": "Backwards from the path's end over the saddle.", "rates": [{"celsius": 400, "log10_per_second": {"r²SCAN+rVV10": 0.4, "CCSD(T) on a cluster": -1.3, "HSE06-D3(BJ)": 0.5, "rev-vdW-DF2": 1.2, "RPBE": 1.1, "ωB97M-V on a cluster": -2.2}, "spread_in_decades": 3.4}, {"celsius": 600, "log10_per_second": {"r²SCAN+rVV10": 3.2, "CCSD(T) on a cluster": 1.9, "HSE06-D3(BJ)": 3.3, "rev-vdW-DF2": 3.8, "RPBE": 3.8, "ωB97M-V on a cluster": 1.2}, "spread_in_decades": 2.6}, {"celsius": 800, "log10_per_second": {"r²SCAN+rVV10": 5.0, "CCSD(T) on a cluster": 3.9, "HSE06-D3(BJ)": 5.0, "rev-vdW-DF2": 5.5, "RPBE": 5.4, "ωB97M-V on a cluster": 3.3}, "spread_in_decades": 2.2}, {"celsius": 1000, "log10_per_second": {"r²SCAN+rVV10": 6.2, "CCSD(T) on a cluster": 5.3, "HSE06-D3(BJ)": 6.2, "rev-vdW-DF2": 6.6, "RPBE": 6.6, "ωB97M-V on a cluster": 4.8}, "spread_in_decades": 1.8}]}]}, "notes": ["HSE06-D3(BJ)'s values, and those on a cluster that build on them, are less sure, since the program warned of the surface before the step and the saddle (dispersion reference change)."], "states": {"about": "All of these are r²SCAN+rVV10's, unless a key names another method. An atom's number is its place in the cell, and a bonded neighbour is any atom within about 1.3 times the sum of the covalent radii, which at a saddle can be a mere contact. Energies count from the surface before the step, with any arriving gas far away. An imaginary wavenumber is from DFT's curvature along a direction that the optimiser's model gave, so its size is a lower limit. Stiff vibrations are the harmonic ones above 1300 cm⁻¹, of the atoms around the reacting bonds alone. Bader's charges are left out where their basins were doubtful, and on a slab with covalent bonds between like atoms, where their signs can mislead. Löwdin's are on another scale, and are too positive by the electrons that their orbitals miss, as their mean shows. A slab's gap and edges are those of the whole thin slab at its k-points, surface states and underside included, so they aren't the material's own. Those points omit Γ, so they can overstate even the slab's gap, and serve only to compare states. Where a molecule has no bound empty level, its LUMO is a state of its box. The dipole is the whole cell's, and is positive where its positive end is on top.", "in_order": [{"state": "the surface before the step", "is": "a minimum", "bonded_neighbours_Å": {"Si11": "Si12 2.30, Si27 2.38, Si23 2.38", "Si12": "Si11 2.30, Si28 2.33, Si24 2.33"}, "loewdin_charges_e": {"Si11": -0.08, "Si12": 0.25, "mean of all atoms": 0.04}, "gap_eV": {"r²SCAN+rVV10": 1.17, "HSE06-D3(BJ)": 1.57}, "band_edges_from_the_vacuum_eV": {"r²SCAN+rVV10": {"highest_filled": -5.88, "lowest_empty": -4.71}, "HSE06-D3(BJ)": {"highest_filled": -6.12, "lowest_empty": -4.55}}, "dipole_e_Å": -0.86}, {"state": "the arriving gas", "is": "a molecule of PH₃", "lengths_Å": {"P159–H160": 1.42}, "stiff_vibrations_per_cm": [2395, 2403, 2405], "bonded_neighbours_Å": {"P159": "H160 1.42, H161 1.42, H162 1.42", "H160": "P159 1.42"}, "loewdin_charges_e": {"P159": 0.06, "H160": 0.04, "mean of all atoms": 0.05}, "homo_lumo_gap_eV": {"r²SCAN+rVV10": 6.77, "HSE06-D3(BJ)": 6.92}}, {"state": "the path's start", "is": "a minimum", "energy_eV": -1.47, "lengths_Å": {"P159–Si11": 2.3, "H160–Si12": 3.64, "P159–H160": 1.4}, "stiff_vibrations_per_cm": [2413, 2480, 2493], "bonded_neighbours_Å": {"Si11": "P159 2.30, Si27 2.36, Si23 2.37, Si12 2.41", "Si12": "Si24 2.38, Si28 2.38, Si11 2.41", "P159": "H161 1.40, H160 1.40, H162 1.41, Si11 2.30", "H160": "P159 1.40"}, "loewdin_charges_e": {"Si11": 0.12, "Si12": -0.2, "P159": 0.48, "H160": 0.09, "mean of all atoms": 0.04}, "gap_eV": {"r²SCAN+rVV10": 1.42, "HSE06-D3(BJ)": 1.82}, "dipole_e_Å": -0.46}, {"state": "the saddle", "is": "a saddle", "energy_eV": -0.81, "lengths_Å": {"P159–Si11": 2.28, "H160–Si12": 2.05, "P159–H160": 1.57}, "angles_deg": {"H160–P159–Si11": 86, "P159–H160–Si12": 115}, "imaginary_wavenumber_per_cm": 909, "stiff_vibrations_per_cm": [1516, 2304, 2450], "bonded_neighbours_Å": {"Si11": "P159 2.28, Si27 2.34, Si23 2.34, Si12 2.42", "Si12": "Si24 2.37, Si28 2.37, Si11 2.42", "P159": "H161 1.41, H162 1.43, H160 1.57, Si11 2.28", "H160": "P159 1.57"}, "loewdin_charges_e": {"Si11": 0.11, "Si12": -0.13, "P159": 0.3, "H160": 0.07, "mean of all atoms": 0.04}, "gap_eV": {"r²SCAN+rVV10": 1.49, "HSE06-D3(BJ)": 1.87}, "dipole_e_Å": -0.57}, {"state": "the path's end", "is": "a minimum", "energy_eV": -2.49, "lengths_Å": {"P159–Si11": 2.27, "H160–Si12": 1.49, "P159–H160": 3.47}, "stiff_vibrations_per_cm": [2180, 2373, 2385], "bonded_neighbours_Å": {"Si11": "P159 2.27, Si23 2.37, Si27 2.37, Si12 2.41", "Si12": "H160 1.49, Si24 2.35, Si28 2.35, Si11 2.41", "P159": "H162 1.42, H161 1.42, Si11 2.27", "H160": "Si12 1.49"}, "loewdin_charges_e": {"Si11": 0.15, "Si12": 0.16, "P159": 0.02, "H160": -0.03, "mean of all atoms": 0.04}, "gap_eV": {"r²SCAN+rVV10": 1.85, "HSE06-D3(BJ)": 2.32}, "dipole_e_Å": -0.8}]}, "structures": {"about": "Positions in Å of the reacting groups and the atoms that hold them, with the vacuum along +z. The slab is periodic in its plane, so two bonded atoms may be printed a cell apart. The minima and saddles are r²SCAN+rVV10's.", "the path's start": "Si11 8.66 7.69 14.83; Si12 11.03 7.69 15.29; Si23 7.80 5.77 13.75; Si24 11.42 5.87 13.79; Si27 7.81 9.61 13.74; Si28 11.42 9.50 13.79; P159 8.05 7.71 17.05; H160 8.54 6.56 17.70; H161 8.67 8.77 17.73; H162 6.70 7.77 17.45", "the saddle": "Si11 8.52 7.67 14.86; Si12 10.91 7.68 15.16; Si23 7.79 5.75 13.74; Si24 11.42 5.83 13.78; Si27 7.78 9.61 13.77; Si28 11.43 9.55 13.79; P159 8.56 7.54 17.13; H160 10.09 7.20 16.97; H161 8.75 8.88 17.53; H162 7.43 7.16 17.91", "the path's end": "Si11 8.44 7.68 15.06; Si12 10.85 7.68 14.98; Si23 7.80 5.79 13.79; Si24 11.43 5.77 13.75; Si27 7.79 9.58 13.79; Si28 11.43 9.60 13.75; P159 8.05 7.56 17.28; H160 11.40 7.69 16.37; H161 8.59 8.86 17.49; H162 6.71 8.02 17.24"}, "run_times": ["relaxations with the learned potential PET-MAD and D3(BJ) (158 atoms): 796 s on 8 vCPUs (AMD EPYC).", "search for the step's paths with the learned potential PET-MAD and D3(BJ) (162 atoms): 3,107 s on 16 vCPUs (AMD EPYC).", "r²SCAN+rVV10 relaxation in our DFT code, with the learned potential PET-MAD choosing the steps, 3 runs (158 to 162 atoms): 89 to 126 s each on 16 vCPUs (AMD EPYC).", "r²SCAN+rVV10 single point in our DFT code, with a search for lower electronic states, 6 runs (158 to 162 atoms): 147 to 230 s each on 16 vCPUs (AMD EPYC, Intel Xeon).", "r²SCAN+rVV10 relaxation of a molecule in our DFT code, with the learned potential PET-MAD choosing the steps, 2 runs (4 atoms): 12 to 22 s each on 8 vCPUs (AMD EPYC).", "r²SCAN+rVV10 single point of a molecule in our DFT code, with a search for lower electronic states (4 atoms): 16 s on 8 vCPUs (AMD EPYC).", "r²SCAN+rVV10 search for saddles and their ends in our DFT code, with the learned potential PET-MAD choosing the steps (162 atoms): 1,231 s on 16 vCPUs (Intel Xeon).", "rev-vdW-DF2 single point of a molecule in our DFT code, with a search for lower electronic states (4 atoms): 9 s on 8 vCPUs (AMD EPYC).", "RPBE single point of a molecule in our DFT code, with a search for lower electronic states (4 atoms): 6 s on 8 vCPUs (AMD EPYC).", "HSE06-D3(BJ) single point of a molecule in our DFT code, with a search for lower electronic states (4 atoms): 10 s on 8 vCPUs (AMD EPYC).", "rev-vdW-DF2 single point in our DFT code, with a search for lower electronic states (158 atoms): 96 s on 16 vCPUs (AMD EPYC).", "RPBE single point in our DFT code, with a search for lower electronic states (158 atoms): 81 s on 16 vCPUs (AMD EPYC).", "HSE06-D3(BJ) single point in our DFT code, with a search for lower electronic states (158 atoms): 25 s on one H200.", "rev-vdW-DF2 single points on 3 structures in our DFT code, with a search for lower electronic states (162 atoms): 692 s on 16 vCPUs (Intel Xeon).", "RPBE single points on 3 structures in our DFT code, with a search for lower electronic states (162 atoms): 217 s on 16 vCPUs (AMD EPYC).", "HSE06-D3(BJ) single points on 3 structures in our DFT code, with a search for lower electronic states (162 atoms): 63 s on one H200.", "r²SCAN+rVV10 force constants by finite differences in our DFT code, 4 runs (158 to 162 atoms): 549 to 1,398 s each on 16 vCPUs (AMD EPYC, Intel Xeon).", "r²SCAN+rVV10 force constants by finite differences in our DFT code (4 atoms): 36 s on 8 vCPUs (AMD EPYC).", "single points of a molecule or a capped cluster in HSE06-D3(BJ), ωB97M-V, r²SCAN+rVV10, in a triple-zeta basis, in our DFT code, 5 runs (4 to 25 atoms): 3 to 107 s each on 8 vCPUs (AMD EPYC, Intel Xeon).", "CCSD(T) of a molecule or a capped cluster in a triple-zeta basis, with MP2 in a quadruple-zeta one, in our DFT code, 4 runs (21 to 25 atoms): 125 to 291 s each on 32 vCPUs (AMD EPYC, Intel Xeon).", "CCSD(T) of a molecule or a capped cluster in a triple-zeta basis, with MP2 in a quadruple-zeta one, in our DFT code (4 atoms): 3 s on 8 vCPUs (AMD EPYC)."]}